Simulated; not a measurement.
{"formula": "Y6MoO12", "space_group": "R-3", "property": "point defect", "of": {"defect": "Cl on O's site", "site": ["O", "18f", 0.038, 0.1828, 0.8879]}, "method": {"name": "r²SCAN supercell at one k-point, searched from several starting structures in PBEsol, corrected for its size, and set against HSE06's band edges", "program": "VASP 6.6.1, with our DFT code for the band edges and the permittivity, and pydefect 0.10.1 for the correction", "known_error": "Twenty donors' levels were 0.15 eV from measured ones on average, but the seven deeper than 0.1 eV were 0.4 off and the worst 1.4; formation energies were 0.5 eV off for Schottky and Frenkel pairs, nearly all in halides, and a like calculation of neutral oxygen vacancies was 0.8 eV off."}, "notes": ["Only the nearest neighbours are listed, so longer bonds may be left out. An element's sites are numbered in the order in which the structure lists them.", "The remaining notes are on the crystal's structure and ground state.", "The gap in r²SCAN is typically 20 to 30% too narrow, by our tests."], "caution": "Some of these results are doubtful; see the notes after them.", "values": {"stable_charges": null, "transition_levels": null, "formation_energy_with_fermi_level_at_valence_band_top_eV": null, "formation_energy_with_fermi_level_in_mid_gap_eV": null}, "structure": {"cell": {"a": 9.75, "c": 9.326}, "sites": [["Y", "18f", 0.0424, 0.2551, 0.6439], ["Mo", "3a", 0, 0, 0], ["O", "18f", 0.032, 0.2235, 0.4003], ["O", "18f", 0.038, 0.1828, 0.8879]], "relaxed_in": "r²SCAN", "starting_structure": "a calculated one from the Materials Cloud three-dimensional crystals database, as copied in the data set Massive Atomic Diversity"}, "ground_state": {"method": "r²SCAN", "program": "our DFT code", "energy_above_hull_meV_per_atom": 0, "magnetic_order": "none"}, "notes_on_the_results": {"notes": ["Charges from +1 to −1 were calculated, in a supercell of 76 atoms whose images lie 9.8 Å apart. There, at one mean-value k-point, away from Γ, VASP relaxed 25 defect structures with PBEsol, and then, with r²SCAN, the best at each charge that the defect held. A relaxation stops, often at its first step in the second functional, once it is predicted to gain under 4 meV more in the first or 8 meV in the second, and that gain is counted. One that runs out of steps may have up to 50 meV left. The size correction (after Kumagai and Oba) uses a static permittivity of 18 to 32 by axis. Each of two sites of O had its own search through the charges. The numbers here are for the site O2, on which the defect costs least in PBEsol at a charge of +1.", "The band edges are HSE06's, by our DFT code, 3.6 eV apart. Aligned by the mean electrostatic potential, HSE06's valence-band top lies 0.75 eV below r²SCAN's, and its conduction-band bottom 0.26 eV above r²SCAN's, whose gap is 2.64 eV with the supercell's settings. Unless it is said below, a deep level stays put while those edges move, so its depth changes by that edge's shift.", "The defect's levels aren't settled, since at a charge of −1 a run didn't finish or didn't settle.", "The study goes on without counting those runs of the defect, so none of the numbers below is settled. That leaves no calculated state at a charge of −1, though one there may be stable. It may lie far lower, so any formation energy below may be far too high, and any charge beyond those that were calculated is a guess. As the Fermi level rises through the gap, the defect's charge goes from +1 to 0. (+1/0) lies 2.64 eV above the valence-band top and 1.01 eV below the conduction-band bottom: its electron traps itself on a single Mo (one with 1 Cl and 5 O neighbours). That comes from the closed shell's own orbital, counted from the band edge, which avoids the self-interaction that spreads such a carrier. This level moves with that edge, so HSE06's shift is no part of its depth. A missing state could only deepen the donor level.", "At a charge of +1, it has 1 Mo at 2.48 Å, 3 Y at 2.57 to 2.74 Å and 6 O at 2.76 to 2.99 Å, where O had 1 Mo at 1.93 Å, 3 Y at 2.38 to 2.67 Å and 6 O at 2.65 to 2.93 Å. At a charge of 0 the defect has the trapped electron. 68% of its orbital is on one Mo. The Mo's 5 bonds to O, of 1.79 to 1.93 Å, lengthen by between 0.02 and 0.08 Å, and its bond to Cl, of 2.48 Å, hardly changes.", "Formation energy, not settled: 0.59 eV with the Fermi level in mid-gap (−1.23 eV at the valence-band top and 1.41 eV at the conduction-band bottom), under the conditions of growth that favour the defect most, with chemical potentials, counted from the elements at 0 K, of −1.92 eV for Cl and −2.55 eV for O, in equilibrium with solid Y₂O₃ from the Materials Project, solid YOCl from the Materials Project and solid Y₅Mo₂O₁₂ from the Materials Project. Where the energy is below zero, the defect would form until it had moved the Fermi level.", "At a charge of 0 the defect can capture a hole from the valence-band top, which frees 2.64 eV. Its luminescence isn't settled, since its levels aren't, so these numbers are only for information. The atoms then move, by 1.8 amu^½ Å in mass-weighted distance, and give 0.86 eV to phonons, so the emission peaks at 1.77 eV. Of that relaxation, 0.31 eV is the correction for the cell's size, mostly for the ions' polarisation beyond it. The motion and its forces are only those within the cell. By the forces that set off that motion, the phonons' mean energy is 70 meV, and so the Huang–Rhys factor is 12. That makes the band 0.58 eV wide at half its height in the cold, and 0.62 eV at 300 K. The two states' parabolas cross 0.91 eV up, which is the classical barrier to capture without light. Any error in HSE06's gap passes into these energies.", "At a charge of −1 at least one starting structure didn't settle, or rearranged the whole cell, and is left out. At a charge of −1 the extra electrons spread widely from each of the search's usual starting structures that settled in PBEsol, whose conduction band lies too low. So three distorted starting structures were relaxed again at a k-point where that band lies 0.06 eV higher. None gave a settled structure with those electrons localised in the gap. A DX centre isn't ruled out.", "The levels on the other site are only for information, and are from r²SCAN's energies, counted from HSE06's valence-band top. On O1 it costs 0.95 eV more in mid-gap, and has (+1/0) at 2.56 eV, though that isn't settled. On O1 the levels aren't settled, since at a charge of −1 a run didn't finish or didn't settle. So a lower state on another site may have been missed."]}, "run_times": {"this_property": ["Our DFT code, r²SCAN single point (19 atoms, 54 k-points): 7 s on 4 vCPUs (Intel Xeon 6975P-C).", "Our DFT code, HSE06 single point with band energies (19 atoms, 54 k-points, bands at 5 k-points): 1.8 min on 16 vCPUs (AMD EPYC).", "Our DFT code, r²SCAN single point with band energies (19 atoms, 100 k-points, bands at 4 k-points): 10 s on 4 vCPUs (Intel Xeon Platinum 8488C).", "Our DFT code, r²SCAN DFPT Γ-point phonons, permittivity and Born charges with their ground state (19 atoms, 81 k-points, further k-points of its own for the field's response): 40 s on 16 vCPUs (AMD EPYC).", "pydefect, finite-size charge corrections, 29 runs: 2 to 4 s each on 4 vCPUs, summing to 83 s.", "Its runs, timed or not, include those on the perfect crystal, and any on an element, but not those behind its hull of competing phases."]}}